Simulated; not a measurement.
{"formula": "CsNaPbF6", "space_group": "P312", "property": "band gap", "method": {"name": "HSE06, without phonons or spin–orbit coupling, but for the values that name the coupling", "program": "dft"}, "notes": ["HSE06's band edges were sought on its k-mesh, at points where the ground state's bands lie at or near their edges, and where its own levels pointed to a narrower gap. So a place that symmetry doesn't fix is usually taken from those bands, and is only rough.", "The change that spin–orbit coupling makes to the gap is from HSE06 made self-consistent with it.", "Coordinates of k are in the reciprocal axes of the conventional cell."], "structure": {"cell": {"a": 5.92, "c": 6.335}, "sites": [["Cs", "1a", 0, 0, 0], ["Na", "1d", "1/3", "2/3", 0.5], ["Pb", "1f", "2/3", "1/3", 0.5], ["F", "6l", 0.3954, 0.0282, 0.6856]], "relaxed_in": "r²SCAN", "starting_structure": "a calculated one from the Alexandria database"}, "values": {"band_gap_eV": 5.76, "gap_type": "indirect", "valence_top_at": "near k = (0.32, 0.32, 0.3)", "conduction_bottom_at": "Γ", "least_direct_gap_eV": 5.8, "least_direct_gap_at": "Γ", "band_gap_with_spin_orbit_eV": 5.74, "least_direct_gap_with_spin_orbit_eV": 5.77}, "ground_state": {"method": "r²SCAN", "program": "dft", "energy_above_hull_meV_per_atom": 23, "band_gap_eV": 4.52, "band_gap_with_spin_orbit_eV": 4.51, "magnetic_order": "none"}, "notes_on_the_results": {"on_the_method": {"known_error": "In our tests on ten ionic halides to which it gave 4 to 6 eV, HSE06 was 1.1 to 2.6 eV narrower than the measured band gap."}}, "run_times": {"this_property": ["HSE06 single point with band energies, 2 runs (9 atoms): 18 s (3×3×3 k-mesh, bands at 2 k-points) and 26 s (48 k-points, bands at 4 k-points) on 16 vCPUs (Intel Xeon).", "HSE06+SOC single point with band energies (9 atoms, 3×3×3 k-mesh, bands at 2 k-points): 2.2 min on 16 vCPUs (Intel Xeon).", "Together these used 47 vCPU-minutes."]}}